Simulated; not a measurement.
{"formula": "HgB4O7", "space_group": "Pmn2_1", "property": "band gap under pressure", "method": {"name": "r²SCAN, from cells of slightly less and more volume with the shape and atoms relaxed, at 0 K", "program": "dft", "known_error": "In our tests of r²SCAN on nine mostly stiff crystals without moments, the gap's dE/d ln V was on average 1.0 eV from the measured one and its dE/dP 7 meV per GPa, though a soft crystal's error per GPa can be many times that."}, "notes": ["The slopes leave out spin–orbit coupling, which can change them.", "The remaining notes are on the crystal's structure and ground state.", "The measured crystal that matches it was made under high pressure, and may be only metastable at normal pressure.", "A real form can lie above another if it is made at high pressure or temperature. DFT can also misrank two forms, as r²SCAN puts rutile above anatase, and hcp Co above bcc.", "The gap in r²SCAN is typically 20 to 30% too narrow, by our tests."], "structure": {"cell": {"a": 10.678, "b": 4.39, "c": 4.193}, "sites": [["Hg", "2a", 0, 0.1805, 0], ["B", "4b", 0.1204, 0.6734, 0.4933], ["B", "4b", 0.249, 0.8258, 0.9717], ["O", "2a", 0, 0.7742, 0.3846], ["O", "4b", 0.1343, 0.7287, 0.8321], ["O", "4b", 0.1398, 0.3535, 0.4192], ["O", "4b", 0.2227, 0.8646, 0.3283]], "relaxed_in": "r²SCAN", "starting_structure": "a measured one from the Crystallography Open Database"}, "values": {"gap_slope_with_pressure_meV_per_GPa": 34.6, "gap_slope_with_log_volume_eV": -4.97, "least_direct_gap_slope_with_log_volume_eV": -6.62, "hydrostatic_bulk_modulus_GPa": 143}, "ground_state": {"method": "r²SCAN", "program": "dft", "energy_above_hull_meV_per_atom": 34, "band_gap_eV": 2.39, "band_gap_with_spin_orbit_eV": 2.37, "magnetic_order": "none"}, "notes_on_the_results": {"notes": ["With 2% less and more volume (steps of 0.02 in ln V), and the shape and atoms relaxed, the pressure changes by +3.04 and −2.70 GPa, which is a bulk modulus of 143 GPa. Each 1% of volume changes a by 0.37%, b by 0.34% and c by 0.28%.", "The r²SCAN gap changes by +100 meV when squeezed and by −99 meV when stretched, so dE/d ln V is −4.97 eV and dE/dP is 34.6 meV per GPa.", "The least direct gap changes by +138 meV when squeezed and by −127 meV when stretched, so its dE/d ln V is −6.62 eV and its dE/dP is 46.1 meV per GPa.", "The remaining notes are on the crystal's structure and ground state.", "The crystal lies 34 meV per atom above another structure of this formula, one from the Materials Project in space group Pbca."]}, "run_times": {"this_property": ["r²SCAN relaxation in a fixed cell, 6 runs (24 atoms, 196 k-points): from 13 s (2 steps) to 26 s (5 steps) on 16 vCPUs (AMD EPYC), summing to 2.2 min.", "r²SCAN single point with band energies, 3 runs (24 atoms, 60 k-points, bands at 48 k-points): 7 to 10 s each on 16 vCPUs (AMD EPYC), summing to 27 s.", "Together these used 42 vCPU-minutes."]}}